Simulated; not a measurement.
{"formula": "RbSnS4", "space_group": "P2_1/c", "property": "band gap", "method": {"name": "HSE06, without phonons or spin–orbit coupling, but for the values that name the coupling", "program": "dft", "known_error": "In our tests on 150 semiconductors to which it gave 1 to 4 eV, HSE06 missed the measured gap by 0.3 eV on average, and was up to about 1 eV too narrow in ionic ones."}, "notes": ["HSE06's band edges were sought on its k-mesh, at points where the ground state's bands lie at or near their edges, and where its own levels pointed to a narrower gap. So a place that symmetry doesn't fix is usually taken from those bands, and is only rough.", "The change that spin–orbit coupling makes to the gap is from HSE06 made self-consistent with it.", "Coordinates of k are in the reciprocal axes of the conventional cell."], "values": {"band_gap_eV": 2.37, "gap_type": "indirect", "valence_top_at": "zone-boundary point k = (0.5, 0, 0)", "conduction_bottom_at": "near k = (0.13, 0, 0.27)", "least_direct_gap_eV": 2.42, "least_direct_gap_at": "near k = (0.39, 0, 0.16)", "band_gap_with_spin_orbit_eV": 2.37, "least_direct_gap_with_spin_orbit_eV": 2.42}, "measured": ["Measured on Rb2Sn2S8 (phase not stated): band gap 2.16 eV.", "Measured on Rb2Sn2S8 (β): band gap 2.14 eV (orthorhombic)."], "structure": {"cell": {"a": 9.762, "b": 10.014, "c": 14.787, "beta": 111.85}, "sites": [["Rb", "4e", 0.122, 0.2256, 0.0922], ["Rb", "4e", 0.353, 0.6319, 0.2044], ["Sn", "4e", 0.3098, 0.0002, 0.4046], ["Sn", "4e", 0.4892, 0.6747, 0.514], ["S", "4e", 0.0055, 0.6415, 0.6948], ["S", "4e", 0.0342, 0.6568, 0.2293], ["S", "4e", 0.048, 0.057, 0.4006], ["S", "4e", 0.2119, 0.567, 0.7216], ["S", "4e", 0.2471, 0.7252, 0.9614], ["S", "4e", 0.3445, 0.2298, 0.3357], ["S", "4e", 0.4133, 0.0364, 0.0812], ["S", "4e", 0.4368, 0.1028, 0.5752]], "relaxed_in": "r²SCAN+rVV10", "starting_structure": "a calculated one from the Materials Project"}, "ground_state": {"method": "r²SCAN+rVV10", "program": "dft", "energy_above_hull_meV_per_atom": 0, "band_gap_eV": 1.75, "band_gap_with_spin_orbit_eV": 1.75, "magnetic_order": "none"}, "notes_on_the_results": {"notes": ["At their nearest, the two edges' k-points lie 0.24 Å⁻¹ apart."]}, "run_times": {"this_property": ["HSE06 single point with band energies (48 atoms, 4 k-points, bands at 8 k-points): 2.7 min on 32 vCPUs (AMD EPYC).", "HSE06 single point with band energies (48 atoms, 4 k-points, bands at 2 k-points): 37 s on 32 vCPUs (AMD EPYC).", "HSE06+SOC single point with band energies (48 atoms, 4 k-points, bands at 2 k-points): 4.3 min on 32 vCPUs (AMD EPYC).", "Together these used 4.1 vCPU-hours."]}}